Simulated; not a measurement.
{"formula": "Rb2VTe3", "space_group": "P-1", "property": "relaxed structure and formation energy", "method": {"name": "r²SCAN+rVV10", "program": "dft"}, "notes": ["A learned potential took the relaxation's first steps, and DFT finished it. No distortion of lower symmetry was looked for, except any that an order of spins or orbitals brings, so the crystal may be unstable against one.", "The values with spin–orbit coupling rest on a further run, with no atom moved and the spins started along c. All the others leave it out.", "The hull is built from a list of measured and predicted phases of these elements, in the same method. Most of those were relaxed by a learned potential and then loosely by DFT, which in a few left the potential's cell as it was.", "In our tests the cohesive energies of 22 transition metals missed by 0.4 eV per atom on average, and a compound carries its elements' errors in proportion.", "A label such as Rb1 counts that element's sites, in the structure's order.", "The formation energy is relative to bcc Rb, bcc V and trigonal Te.", "Without a U, the gap in r²SCAN+rVV10 of a compound with moments on an open d shell can be several times too narrow.", "r²SCAN+rVV10 can choose the wrong magnetic order, or give one to a crystal that really has none."], "structure": {"cell": {"a": 7.53, "b": 7.856, "c": 9.391, "alpha": 72.86, "beta": 70.05, "gamma": 68.83}, "sites": [["Rb", "2i", 0.0886, 0.1843, 0.1403], ["Rb", "2i", 0.368, 0.5352, 0.3135], ["V", "2i", 0.3724, 0.0499, 0.6728], ["Te", "2i", 0.146, 0.3626, 0.721], ["Te", "2i", 0.2789, 0.9257, 0.4891], ["Te", "2i", 0.3893, 0.8174, 0.9179]], "relaxed_in": "r²SCAN+rVV10", "before_relaxation": {"source": "a calculated one from the Open Quantum Materials Database", "space_group": "C2/m", "cell": {"a": 14.874, "b": 7.874, "c": 10.732, "beta": 125.63}, "sites": [["Rb", "4i", 0.0873, 0, 0.3648], ["Rb", "4i", 0.3016, 0, 0.1847], ["V", "4i", 0.3958, 0, 0.8398], ["Te", "4g", 0, 0.2362, 0], ["Te", "4i", 0.204, 0, 0.7763], ["Te", "4i", 0.392, 0, 0.603]]}}, "values": {"formation_energy_eV_per_atom": -0.872, "energy_above_hull_meV_per_atom": 27, "cohesive_energy_eV_per_atom": 3.22, "band_gap_eV": 0.73, "gap_is_direct": false, "least_direct_gap_eV": 0.76, "density_g_per_cm3": 4.2, "volume_Å3_per_atom": 39.8, "magnetic_order": "antiferromagnetic", "kind_of_order_is_decided_in_this_method": true, "net_moment_μB_per_formula_unit": 0.0, "formation_energy_with_spin_orbit_eV_per_atom": -0.868, "band_gap_with_spin_orbit_eV": 0.71, "dimensions_of_bonding": 3, "is_polar": false, "nearest_neighbours_Å": {"V–Te": 2.49, "Rb–Te": 3.59}, "neighbours": {"Rb1": "7 Te at 3.66 to 3.83 Å", "Rb2": "7 Te at 3.59 to 4.01 Å [1 more Te at 4.80 Å]", "V": "4 Te at 2.49 to 2.60 Å and 1 V at 3.32 Å [VTe₄ tetrahedron, angles 100 to 113°]", "Te1": "1 V at 2.50 Å and 5 Rb at 3.67 to 3.91 Å", "Te2": "2 V at 2.59 and 2.60 Å (80° apart) and 4 Rb at 3.65 to 4.01 Å", "Te3": "1 V at 2.49 Å and 5 Rb at 3.59 to 3.83 Å"}, "lowest_mixture_of_other_formulas": [{"formula": "Rb2Te2", "space_group": "Pbam", "share_of_atoms": 0.667, "formation_energy_eV_per_atom": -1.033, "structure_is_from": "the Materials Project"}, {"formula": "VTe", "space_group": "P6_3/mmc", "share_of_atoms": 0.333, "formation_energy_eV_per_atom": -0.633, "structure_is_from": "the Materials Project"}], "energy_above_that_mixture_meV_per_atom": 27}, "notes_on_the_results": {"notes": ["The crystal's relaxation began in space group C2/m with 12 atoms in the primitive cell, and didn't keep that symmetry.", "Through its 4 Te, V shares an edge with 1 V. That count leaves out Rb.", "Another structure of this formula, one from OQMD in space group C2/m, lies 5 meV per atom above the crystal, which counts as a tie, and has nearly the same volume.", "The band gap is indirect, from the zone-boundary point k = (0.5, 0.5, 0.5) to the zone-boundary point k = (0.5, 0, 0.5). The least direct gap lies at the zone-boundary point k = (0.5, 0, 0.5). Here k is in the reciprocal axes of the conventional cell."], "on_the_method": {"known_error": "On compounds with a large volume per atom in our tests, it missed measured formation enthalpies by 0.06 eV per atom and volumes by 1.7% on average. Its competing phases and elements may have used any of our builds. Put on one zero, their energies agreed within 0.13 meV per atom in nine of ten, but about one magnetic run in fifty ended in another state."}}, "run_times": {"relaxation_and_ground_state": ["The learned potential PET-OMat, first guess at the structure, which DFT may not use (12 atoms): 9 s on 4 vCPUs (AMD EPYC).", "r²SCAN+rVV10 single point (12 atoms, 24 k-points, spin-polarised): 25 s on 4 vCPUs (Intel Xeon).", "r²SCAN+rVV10 single point, 28 runs: from 9 s (12 atoms, 120 k-points, spin-polarised, light settings) to 1.7 min (24 atoms, 64 k-points, spin-polarised, light settings) on 16 vCPUs, summing to 18 min.", "r²SCAN+rVV10 relaxation, 10 runs (spin-polarised): from 33 s (24 atoms, 24 k-points, 2 steps) to 6.1 min (24 atoms, 48 k-points, 7 steps) on 16 vCPUs, summing to 17 min.", "r²SCAN+rVV10 single point with band energies, 3 runs (12 atoms, spin-polarised): from 21 s (36 k-points, bands at 13 k-points) to 2.4 min (90 k-points, bands at 156 k-points) on 16 vCPUs (Intel Xeon), summing to 3.8 min.", "r²SCAN+rVV10+SOC single point with band energies (12 atoms, 36 k-points, bands at 13 k-points): 1.9 min on 16 vCPUs (Intel Xeon).", "Together these used 11 vCPU-hours."]}}